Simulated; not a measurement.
{"formula": "Na3Sc2SbTe6", "space_group": "C2/m", "property": "effective masses", "method": {"name": "r²SCAN+rVV10 without spin–orbit coupling or phonons, as the bare bands' conductivity masses, averaged over each edge's carriers at 300 K", "program": "The DFT code and BoltzTraP2 26.3.1", "known_error": "In our tests against HSE06 with spin–orbit coupling, r²SCAN's mean masses were 8% off for the electrons of 12 semiconductors and 13% off for the holes of nine, which were mostly too light."}, "notes": ["A carrier's mass is the harmonic mean over directions.", "The distance to the next band is the least at one k-point, among the states within 0.1 eV of the edge.", "Spin–orbit coupling on its heavy atoms can change the masses markedly.", "Coordinates of k are in the reciprocal axes of the conventional cell.", "The remaining notes are on the crystal's structure and ground state.", "The gap in r²SCAN+rVV10 is typically 20 to 30% too narrow, by our tests."], "values": {"electron_mass_mₑ": 1.6, "electron_masses_by_direction_mₑ": {"at 14° from the normal to the ab plane": 1.2, "at 14° from a": 1.7, "along b": 2.4}, "electron_density_of_states_mass_mₑ": 2.3, "effective_density_of_conduction_states_at_300_K_per_cm3": 8.7e+19, "conduction_bottom_at": "zone-boundary point k = (0, 1, 0)", "distance_to_the_next_conduction_band_eV": 0.02, "hole_mass_mₑ": 0.86, "hole_masses_by_direction_mₑ": {"at 5° from a": 0.52, "along b": 0.75, "at 5° from the normal to the ab plane": 4.8}, "hole_density_of_states_mass_mₑ": 3.5, "effective_density_of_valence_states_at_300_K_per_cm3": 1.6e+20, "valence_top_at": "near k = (0.19, 0.23, 0.12)", "distance_to_the_next_valence_band_eV": 0.2}, "structure": {"cell": {"a": 7.419, "b": 12.868, "c": 7.793, "beta": 108.57}, "sites": [["Na", "2a", 0, 0, 0], ["Na", "4g", 0, 0.3395, 0], ["Sc", "4h", 0, 0.1675, 0.5], ["Sb", "2d", 0, 0.5, 0.5], ["Te", "4i", 0.2317, 0, 0.7236], ["Te", "8j", 0.2465, 0.3289, 0.7255]], "relaxed_in": "r²SCAN+rVV10", "starting_structure": "a calculated one from the Alexandria database"}, "ground_state": {"method": "r²SCAN+rVV10", "program": "dft", "energy_above_hull_meV_per_atom": 2, "magnetic_order": "none"}, "run_times": {"this_property": ["r²SCAN+rVV10 single point with band energies, 6 runs (12 atoms, 3×3×3 k-mesh): from 9 s (bands at 252 k-points) to 33 s (bands at 320 k-points) on 16 vCPUs, summing to 1.8 min.", "r²SCAN+rVV10 single point with band energies (12 atoms, 3×3×3 k-mesh, bands at 1 k-point): 9 s on 4 vCPUs (Intel Xeon).", "BoltzTraP2, band interpolation and Boltzmann transport (12 atoms, 9 bands, 767 irreducible k-points): 37 s on 4 vCPUs (AMD EPYC).", "Together these used 32 vCPU-minutes."]}}